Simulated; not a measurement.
{"formula": "SrAuCd", "space_group": "Pnma", "property": "plasma frequency and Fermi velocity", "method": {"name": "r²SCAN", "program": "The DFT code and BoltzTraP2 26.3.1", "known_error": "In our tests on 28 metals, its plasma frequencies missed the measured ones by 13% in the median and were mostly too high, most of all in the magnets Fe and FeSn, at 1.7 and 2.6 times the measured."}, "notes": ["BoltzTraP2 interpolated the bands from 792 irreducible k-points. The sums over the Fermi surface are at 300 K, without spin–orbit coupling. The plasma frequency is Drude's, unscreened. All electrons are taken to have one mean free path λ, which isn't calculated. Correlations that make electrons heavier are left out."], "values": {"plasma_frequency_eV": 3.95, "rms_fermi_velocity_1e5_m_per_s": 5.53, "resistivity_times_mean_free_path_1e-16_ohm_m2": 19.3, "lowest_plasma_frequency_eV": 3.55, "highest_plasma_frequency_eV": 4.38, "resistivity_times_mean_free_path_along_best_axis_1e-16_ohm_m2": 15.0, "resistivity_times_mean_free_path_along_worst_axis_1e-16_ohm_m2": 22.6}, "structure": {"cell": {"a": 7.711, "b": 4.547, "c": 8.925}, "sites": [["Sr", "4c", 0.0373, 0.25, 0.1843], ["Au", "4c", 0.2628, 0.25, 0.8774], ["Cd", "4c", 0.1438, 0.25, 0.5622]], "relaxed_in": "r²SCAN", "starting_structure": "a calculated one from the Materials Project"}, "ground_state": {"method": "r²SCAN", "program": "dft", "energy_above_hull_meV_per_atom": 0, "magnetic_order": "none"}, "notes_on_the_results": {"notes": ["The plasma frequency is 4.38 eV along b, 3.87 along c and 3.55 along a, with a root mean square of 3.95. On their own k-mesh, these sums have 0.51 states per eV and atom at the Fermi level.", "The resistivity times λ is 15.0 × 10⁻¹⁶ Ω m² along b, 22.4 along a and 22.6 along c, with a harmonic mean of 19.3."]}, "run_times": {"this_property": ["r²SCAN single point with band energies, 7 runs (12 atoms, 144 k-points): from 15 s (bands at 54 k-points) to 46 s (bands at 792 k-points) on 16 vCPUs (AMD EPYC), summing to 2.9 min.", "BoltzTraP2, band interpolation and Boltzmann transport, 4 runs (12 atoms, 8 bands): from 6 s (54 irreducible k-points) to 11 s (308 irreducible k-points) on 4 vCPUs (AMD EPYC), summing to 34 s.", "Together these used 49 vCPU-minutes."]}}